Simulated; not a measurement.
{"formula": "Cs2Tl3F5", "space_group": "C2/m", "property": "refractive index and optical absorption", "method": {"name": "r²SCAN by independent particles, moved to HSE06's gap, without excitons, local fields, phonons or spin–orbit coupling", "program": "dft", "known_error": "In our tests on 54 crystals with direct gaps over 1.2 eV, it missed the refractive index measured below the gap by 3% on average, while Abbe numbers were about a quarter too high, and absorption near the edge was often only half the measured."}, "notes": ["If p, d or f levels of Tl form a band edge, spin–orbit coupling mixes them, which can shrink the spread between polarisations.", "The onsets share the error of HSE06's gap. In our tests on 150 semiconductors to which it gave 1 to 4 eV, HSE06 missed the measured gap by 0.3 eV on average, and was up to about 1 eV too narrow in ionic ones.", "In our tests on five halides of Tl or Pb, HSE06's gap with the coupling was 0.4 to 1.0 eV narrower than the measured one.", "Coordinates of k are in the reciprocal axes of the conventional cell.", "The remaining notes are on the crystal's structure and ground state.", "Without spin–orbit coupling, the gap in r²SCAN of a halide of Tl or Pb is typically about 10% too narrow.", "With spin–orbit coupling a gap in r²SCAN is usually too narrow, so it needn't be nearer the real one than the gap without."], "caution": "Some of these results are doubtful; see the notes after them.", "values": {"refractive_index_at_long_wavelengths": 1.83, "electronic_permittivity": 3.35, "refractive_index_at_589_nm": 1.89, "refractive_index_at_589_nm_by_polarisation": {"along a": 1.86, "perpendicular to the ab plane": 1.89, "along b": 1.92}, "birefringence_at_long_wavelengths": 0.04, "birefringence_at_589_nm": 0.068, "abbe_number": 18, "onset_of_direct_absorption_at_1_per_μm_eV": 3.52, "onset_above_band_gap_eV": 0.0, "onset_of_direct_absorption_at_10_per_μm_eV": 4.09, "direct_absorption_at_589_nm_per_μm": 0, "efficiency_of_an_ideal_solar_cell_0.5_μm_thick_by_direct_absorption_percent": 1.2}, "structure": {"cell": {"a": 14.29, "b": 4.01, "c": 10.268, "beta": 125.52}, "sites": [["Cs", "4i", 0.1738, 0, 0.7692], ["Tl", "2a", 0, 0, 0], ["Tl", "4i", 0.3877, 0, 0.6279], ["F", "2d", 0, 0.5, 0.5], ["F", "4i", 0.2005, 0, 0.302], ["F", "4i", 0.408, 0, 0.0897]], "relaxed_in": "r²SCAN", "starting_structure": "a calculated one from the Alexandria database"}, "ground_state": {"method": "r²SCAN", "program": "dft", "energy_above_hull_meV_per_atom": 45, "magnetic_order": "none"}, "notes_on_the_results": {"notes": ["Every transition is moved up by 0.63 eV, which makes the least direct gap 3.52 eV, as in HSE06. That is also its band gap.", "The transition across r²SCAN's least direct gap, at the zone-boundary point k = (0.5, 0.5, 0), is allowed: its Kane energy 2|p|²/m is 1.81 eV, as a mean over polarisations.", "Some polarisation reaches 1 per μm at 3.52 eV, and at 4.06 eV all of them do, a spread of 0.54 eV. The first polarisation lies along b and the last at 10° from a, 90° apart.", "Up to 11 eV, the mean ε₂, smoothed by 0.1 eV, has peaks of 3.0 at 5.4 eV, 2.8 at 7.0 eV, 2.7 at 8.4 eV and 2.1 at 10.6 eV.", "Spin–orbit coupling, which is left out, narrows the least direct gap by 0.15 eV, and may move the onsets by as much."]}, "run_times": {"this_property": ["HSE06 single point with band energies (10 atoms, 54 k-points, bands at 4 k-points): 21 s on 16 vCPUs (Intel Xeon).", "r²SCAN single point with independent-particle optics (10 atoms, 81 k-points, 91 bands, k·p interpolation between the k-points): 35 s on 4 vCPUs (Intel Xeon).", "r²SCAN single point with independent-particle optics (10 atoms, 81 k-points, 1 k-point for the optics, 21 empty bands): 16 s on 4 vCPUs (Intel Xeon).", "Together these used 9.0 vCPU-minutes."]}}